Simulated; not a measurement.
{"formula": "Sc4GaAlN2", "space_group": "P-6m2", "property": "plasma frequency and Fermi velocity", "method": {"name": "r²SCAN", "program": "The DFT code and BoltzTraP2 26.3.1", "known_error": "In our tests on 28 metals, its plasma frequencies missed the measured ones by 13% in the median and were mostly too high, most of all in the magnets Fe and FeSn, at 1.7 and 2.6 times the measured."}, "notes": ["BoltzTraP2 interpolated the bands from 770 irreducible k-points. The sums over the Fermi surface are at 300 K, without spin–orbit coupling. The plasma frequency is Drude's, unscreened. All electrons are taken to have one mean free path λ, which isn't calculated. Correlations that make electrons heavier are left out."], "values": {"plasma_frequency_eV": 4.14, "rms_fermi_velocity_1e5_m_per_s": 4.41, "resistivity_times_mean_free_path_1e-16_ohm_m2": 13.6, "lowest_plasma_frequency_eV": 1.8, "highest_plasma_frequency_eV": 4.9, "resistivity_times_mean_free_path_along_best_axis_1e-16_ohm_m2": 9.83, "resistivity_times_mean_free_path_along_worst_axis_1e-16_ohm_m2": 58.4}, "structure": {"cell": {"a": 3.216, "c": 14.226}, "sites": [["Sc", "2g", 0, 0, 0.3323], ["Sc", "2h", "1/3", "2/3", 0.1594], ["Ga", "1a", 0, 0, 0], ["Al", "1d", "1/3", "2/3", 0.5], ["N", "2i", "2/3", "1/3", 0.2459]], "relaxed_in": "r²SCAN", "starting_structure": "a calculated one from the Open Quantum Materials Database"}, "ground_state": {"method": "r²SCAN", "program": "dft", "energy_above_hull_meV_per_atom": 118, "magnetic_order": "none"}, "notes_on_the_results": {"notes": ["The plasma frequency is 4.90 eV in the ab plane and 1.80 along c, with a root mean square of 4.14. On their own k-mesh, these sums have 0.54 states per eV and atom at the Fermi level.", "The resistivity times λ is 9.83 × 10⁻¹⁶ Ω m² in the ab plane and 58.4 along c, with a harmonic mean of 13.6."]}, "run_times": {"this_property": ["r²SCAN single point with band energies, 2 runs (8 atoms, 432 k-points): 33 s (bands at 72 k-points) and 43 s (bands at 132 k-points) on 4 vCPUs (Intel Xeon).", "r²SCAN single point with band energies, 5 runs (8 atoms, 432 k-points): from 7 s (bands at 320 k-points) to 16 s (bands at 770 k-points) on 16 vCPUs (AMD EPYC), summing to 54 s.", "BoltzTraP2, band interpolation and Boltzmann transport, 4 runs (8 atoms, 4 bands): from 4 s (72 irreducible k-points) to 10 s (770 irreducible k-points) on 4 vCPUs (AMD EPYC), summing to 26 s.", "Together these used 21 vCPU-minutes."]}}